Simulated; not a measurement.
{"formula": "NaDySe2", "space_group": "R-3m", "property": "point defect", "of": {"defect": "N on Se's site"}, "method": {"name": "HSE06 supercell at one k-point, with the atoms held where r²SCAN+rVV10 left them after a search in PBEsol, and corrected for its size", "program": "VASP 6.6.1, with our DFT code for the band gap and the permittivities, and pydefect 0.10.1 for the correction", "known_error": "Only two deep acceptors' levels were checked, which were 0.06 and 0.13 eV deeper than measured; it binds localised holes less deeply than our study in r²SCAN, by up to 2 eV in the widest gaps."}, "notes": ["Charges from +1 to −1 were calculated, in a supercell of 48 atoms whose images lie 11.0 Å apart. There, at one mean-value k-point, away from Γ, VASP relaxed ten defect structures with PBEsol, and then, with r²SCAN+rVV10, the best at each charge that the defect held. A relaxation stops, often at its first step in the second functional, once it is predicted to gain under 4 meV more in the first or 8 meV in the second, and that gain is counted. One that runs out of steps may have up to 50 meV left. The size correction (after Kumagai and Oba) uses a static permittivity of 8.8 to 15.2 by axis.", "Only the nearest neighbours are listed, so longer bonds may be left out.", "The remaining notes are on the crystal's structure and ground state.", "Dy is calculated as trivalent, with its 4f electrons held in the core, so their moment and levels are left out. Its PAW file is pslibrary's, regenerated with an added f projector that was set by agreement with VASP.", "The gap in r²SCAN+rVV10 is usually too narrow, but the 4f levels that are left out, above all Pr's and Tb's, can really lie inside a wide gap, and make the real one narrower still."], "caution": "Some of these results are doubtful; see the notes after them.", "structure": {"cell": {"a": 4.103, "c": 20.584}, "sites": [["Na", "3a", 0, 0, 0], ["Dy", "3b", 0, 0, 0.5], ["Se", "6c", 0, 0, 0.2442]], "relaxed_in": "r²SCAN+rVV10", "starting_structure": "a calculated one from the Materials Project"}, "values": {"host_band_gap_eV": 2.62, "stable_charges": null, "transition_levels": [{"charges": "+1/-1", "above_valence_band_eV": null, "below_conduction_band_eV": null}]}, "ground_state": {"method": "r²SCAN+rVV10", "program": "our DFT code", "energy_above_hull_meV_per_atom": 0, "magnetic_order_without_4f_moments": "none"}, "notes_on_the_results": {"notes": ["VASP then ran HSE06 on three of the defect's structures and on the perfect cell, with the atoms held. Those are the states that were stable in r²SCAN or might become so, and the hybrid hasn't tested any other charge. The valence-band top is the perfect cell's highest level, moved by r²SCAN's step from its k-point to the true top, and the gap of 2.6 eV is HSE06's by our DFT code. The 4f electrons of Dy are held in the core, so any band edge, level or trapping that they would bring is left out.", "As the Fermi level rises through the gap, the defect's charge seems to go from +1 to −1. (+1/−1) isn't settled: at a charge of 0, the study in r²SCAN, with self-interaction taken out, traps its hole, and the hybrid binds it less than that study does, and by under 0.6 eV if at all, on a structure from that study. Whatever that state's energy, the charges +1 and −1 cross 0.31 eV above the valence-band top and 2.31 eV below the conduction-band bottom, so the acceptor level is at least that deep. The charge of +1 may not be stable at all, since the state at a charge of 0 may lie lower.", "Counting from the valence-band top, the study from r²SCAN+rVV10's energies, in the same gap, has (0/−1) at 0.34 eV. That study's energy at a charge of 0 isn't plain r²SCAN's, whose self-interaction tends to spread a carrier. The trapped hole's energy is taken from its orbital, as calculated in the same structure without that carrier.", "At a charge of −1, it has 3 Dy at 2.19 Å, where Se had 3 Dy at 2.86 Å and 3 Na at 3.00 Å (of which 3 Na are now 3.49 to 3.55 Å away), and lies 0.8 Å off the site. At a charge of +1, it has 1 Se at 2.03 Å and 3 Dy at 2.26 to 2.64 Å, where Se had 3 Dy at 2.86 Å and 3 Na at 3.00 Å (of which 3 Na are now 3.92 to 4.56 Å away), and lies 1.6 Å off the site.", "With self-interaction taken out, the study in r²SCAN traps a hole 0.34 eV from the valence-band top, at a charge of 0. Methods can differ by half an eV or more on such a carrier, even on one structure.", "These further numbers aren't settled. A state at a charge of 0 isn't counted, since a carrier is bound less than in r²SCAN with its self-interaction taken out. If it is counted, then by HSE06's own states, at +1, 0 and −1, the metastable (0/−1) lies 0.26 eV above the valence-band top.", "No starting structure put a second hole into the first one's distortion, so a state with two may lie lower than any here, which would deepen its level or add one.", "HSE06 often makes so wide a gap too narrow, by a few tenths of an eV or, in the widest, by over 2 eV, so levels may lie further from one edge or both than is given, and one just inside the true gap may be missed."]}, "run_times": {"this_property": ["Our DFT code, r²SCAN single point, 2 runs (4 atoms): 6 s (108 k-points) and 8 s (400 k-points) on 4 vCPUs (AMD EPYC).", "Our DFT code, r²SCAN single point with band energies, 3 runs (4 atoms): from 6 s (108 k-points, bands at 8 k-points) to 7 s (196 k-points, bands at 4 k-points) on 4 vCPUs (AMD EPYC), summing to 20 s.", "Our DFT code, HSE06 single point (4 atoms, 108 k-points): 13 s on 16 vCPUs (AMD EPYC).", "Our DFT code, r²SCAN DFPT Γ-point phonons, permittivity and Born charges with their ground state (4 atoms, 108 k-points, 864-point k-mesh for the field's response in a reduced basis, 1,176-point k-mesh for the sum of the electric susceptibility): 4.5 min on 4 vCPUs (AMD EPYC).", "pydefect, finite-size charge corrections, 19 runs: 2 to 3 s each on 4 vCPUs, summing to 48 s.", "Its runs, timed or not, include those on the perfect crystal, and the semilocal search for the defect's structures."]}}